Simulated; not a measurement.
{"formula": "YbReN3", "space_group": "C2/c", "property": "refractive index and optical absorption", "method": {"name": "r²SCAN by independent particles, moved to HSE06's gap, without excitons, local fields, phonons or spin–orbit coupling", "program": "dft", "known_error": "We have no test on compounds of ytterbium, and in our tests on 54 other crystals with direct gaps over 1.2 eV, it missed the refractive index measured below the gap by 3% on average."}, "notes": ["The onsets share the error of HSE06's gap. In our tests on two compounds of divalent ytterbium, HSE06's gap without spin–orbit coupling was 0.3 and 0.85 eV narrower than the measured one.", "HSE06 puts ytterbium's filled 4f levels too high, so a gap that starts from them is too narrow, and far too narrow with the coupling.", "Coordinates of k are in the reciprocal axes of the conventional cell.", "The remaining notes are on the crystal's structure and ground state.", "r²SCAN binds trivalent Yb too weakly, by about 0.6 eV for each Yb atom beyond its usual error, and divalent YbCl₂ by 0.4, in our tests against measurement.", "r²SCAN puts ytterbium's filled 4f states too high, so the real gap may be much wider than r²SCAN's.", "With spin–orbit coupling a gap in r²SCAN is usually too narrow, so it needn't be nearer the real one than the gap without."], "caution": "Some of these results are doubtful; see the notes after them.", "structure": {"cell": {"a": 10.845, "b": 9.504, "c": 6.186, "beta": 111.44}, "sites": [["Yb", "4e", 0, 0.0875, 0.25], ["Yb", "4e", 0, 0.7006, 0.25], ["Re", "8f", 0.2089, 0.4095, 0.2322], ["N", "8f", 0.1148, 0.1112, 0.6574], ["N", "8f", 0.1308, 0.2455, 0.1597], ["N", "8f", 0.1468, 0.5006, 0.9448]], "relaxed_in": "r²SCAN", "starting_structure": "a guess, made by putting other elements into another crystal's structure, and relaxing or resizing it with learned potentials"}, "values": {"refractive_index_at_long_wavelengths": 4.32, "electronic_permittivity": 18.7, "refractive_index_at_589_nm": 2.31, "refractive_index_at_589_nm_by_polarisation": {"perpendicular to the bc plane": 2.14, "along b": 2.05, "along c": 2.72}, "birefringence_at_long_wavelengths": 0.185, "birefringence_at_589_nm": 0.672, "abbe_number": null, "onset_of_direct_absorption_at_1_per_μm_eV": 0.81, "onset_above_band_gap_eV": 0.03, "onset_of_direct_absorption_at_10_per_μm_eV": 0.88, "direct_absorption_at_589_nm_per_μm": 30, "efficiency_of_an_ideal_solar_cell_0.5_μm_thick_by_direct_absorption_percent": 24.5}, "ground_state": {"method": "r²SCAN", "program": "dft", "energy_above_hull_meV_per_atom": 0, "magnetic_order": "none"}, "notes_on_the_results": {"notes": ["The shift to HSE06's gap, of 0.59 eV, is probably set by d or f levels. It would then be false for the other transitions, and this spectrum far from the real one.", "Every transition is moved up by 0.59 eV, which makes the least direct gap 0.81 eV, as in HSE06. The band gap in HSE06 is 0.78 eV, and without phonons nothing is absorbed between the two.", "The transition across r²SCAN's least direct gap, at a point near k = (0, 0.66, 0), is forbidden or nearly so: its Kane energy 2|p|²/m is under 0.01 eV. The first transition at that point whose mean Kane energy is 1 eV or more lies 2.41 eV higher. But absorption is strong just above that gap, so the transition across the least direct gap doesn't describe the edge.", "The polarisations' onsets lie close together: their spread, from where one reaches 1 per μm to where all do, is 0.02 eV.", "Up to 8 eV, the mean ε₂, smoothed by 0.1 eV, has peaks of 33 at 1.1 eV, 7.9 at 3.5 eV and 8.5 at 4.8 eV.", "Light of 589 nm lies above the direct gap, so the index there is the real part of a complex one, which we haven't tested and which can change fast with the wavelength. The mean index doesn't rise from 656 nm to 486, where it is 2.37 and 1.91, so it has no Abbe number.", "Sunlight (AM1.5G) offers 56.0 mA/cm² above the band gap of 0.78 eV, of which a film 500 nm thick on a mirror, with no reflection at its front, absorbs 53.7. With only the radiative loss of a perfect absorber with that gap, a film's efficiency would be 24.5%. That is as uncertain as the absorption near the edge.", "The shift exceeds the gap that it corrects, so the strength of the absorption near the edge is uncertain. If p, d or f levels of Re form a band edge, spin–orbit coupling mixes them, which can brighten a weak or forbidden transition, though not one that parity forbids. r²SCAN misplaces the f levels of Yb, so the transitions from or to them are unreliable.", "Spin–orbit coupling, which is left out, narrows the least direct gap by 0.45 eV, and may move the onsets by as much. A solar cell's efficiency could be far from this one.", "The remaining notes are on the crystal's structure and ground state.", "Learned potentials relaxed some other structures of this formula and put them higher, and DFT didn't calculate them, so one may still be lower.", "Spin–orbit coupling takes the ground state's density of states at the Fermi level from 0.00 to 1.02 per eV per atom."]}, "run_times": {"this_property": ["HSE06 single point with band energies, 3 runs (20 atoms, 60 k-points): from 9.2 min (bands at 10 k-points) to 13 min (bands at 8 k-points) on 16 vCPUs (Intel Xeon), summing to 33 min.", "HSE06 single point (20 atoms, 60 k-points): 7.6 min on 16 vCPUs (Intel Xeon).", "r²SCAN single point with independent-particle optics (20 atoms, 120 k-points, 60-point k-mesh for the optics, 211 bands, k·p interpolation between the k-points): 77 s on 16 vCPUs (Intel Xeon).", "r²SCAN single point with independent-particle optics (20 atoms, 120 k-points, 1 k-point for the optics, 64 empty bands): 26 s on 16 vCPUs (Intel Xeon).", "Together these used 11 vCPU-hours."]}}